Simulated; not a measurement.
{"formula": "CsTbCdTe3", "space_group": "Cmcm", "property": "Bader charges", "method": {"name": "r²SCAN+rVV10, with Bader's analysis of the density", "program": "our DFT code", "known_error": "In our tests on ten compounds of lanthanides with 4f in the core, our DFT code's charge on the lanthanide was 0.03 to 0.08 e higher than VASP's, and no other element's differed by more."}, "notes": ["Sites are numbered by element in the order of the structure's list, and are given only where an element's atoms differ by 0.05 e or more.", "A Bader charge is not an oxidation state: in a salt it's usually smaller, and in an alloy it also counts how the atoms share the space.", "Our own script averages the atoms' charges, and gives any maximum of the density on a bond between two like atoms of a non-metal or metalloid to those atoms.", "The values leave out spin–orbit coupling.", "The remaining notes are on the crystal's structure and ground state.", "Tb is calculated as trivalent, with its 4f electrons held in the core, so their moment and levels are left out. Its PAW file is pslibrary's, regenerated with an added f projector that was set by agreement with VASP.", "The gap in r²SCAN+rVV10 is typically 20 to 30% too narrow, by our tests.", "With spin–orbit coupling a gap in r²SCAN+rVV10 is usually too narrow, so it needn't be nearer the real one than the gap without.", "The ground state's values with spin–orbit coupling are our DFT code's without it, plus the changes that VASP finds in r²SCAN, since our DFT code can't add it with our PAW files that hold 4f electrons in the core."], "caution": "The crystal's structure or ground state is in some doubt; see the notes after the results.", "values": {"mean_charges_e": {"Cs": 0.79, "Tb": 1.79, "Cd": 0.48, "Te": -1.02}, "charges_of_unlike_sites_e": {"Te1": -0.97, "Te2": -1.04}, "mean_basin_volumes_Å3": {"Cs": 39.3, "Tb": 18.4, "Cd": 22.1, "Te": 47.3}}, "structure": {"cell": {"a": 4.502, "b": 16.719, "c": 11.79}, "sites": [["Cs", "4c", 0, 0.2516, 0.25], ["Tb", "4a", 0, 0, 0], ["Cd", "4c", 0, 0.541, 0.25], ["Te", "4c", 0, 0.9357, 0.25], ["Te", "8f", 0, 0.3748, 0.5459]], "relaxed_in": "r²SCAN+rVV10", "starting_structure": "a measured one from the Crystallography Open Database"}, "ground_state": {"method": "r²SCAN+rVV10", "program": "our DFT code", "energy_above_hull_meV_per_atom": 0, "magnetic_order_without_4f_moments": "none"}, "notes_on_the_results": {"notes": ["The remaining notes are on the crystal's structure and ground state.", "The ground state's band edges weren't searched for again with spin–orbit coupling, so its gap with that may be too wide."]}, "run_times": {"this_property": ["Our DFT code, r²SCAN+rVV10 single point with Bader charges (12 atoms, 120 k-points): 16 s on 16 vCPUs (AMD EPYC)."]}}